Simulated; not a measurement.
{"formula": "CaCoRu2B2", "space_group": "Cmmm", "property": "Mössbauer parameters", "of": {"nucleus": "99Ru"}, "method": {"name": "r²SCAN", "program": "dft", "known_error": "These runs use the DFT code's usual PAW data, as the ground state did."}, "notes": ["The parameters are for atoms at rest. Velocities are for the γ ray of 89.4 keV. The coupling is eQVzz, for the excited level's tabulated quadrupole moment Q of +231 mb (Stone, IAEA, INDC(NDS)-0833, 2021).", "The hyperfine field rests on the calculated magnetic order, leaves out its orbital and dipolar parts, which can be as large, and isn't given as a value. In our tests on two oxides, with parallel spins, it was 0.9 and 2.9 times the measured one.", "The isomer shift is against Ru metal, from the density at the nucleus by a straight line that is fitted to the measured shifts of 11 sites. Four of those are complex ions, which we calculated in salts of our own choice. We haven't compared this nucleus's calculated couplings with measured ones.", "The gradients are those of the magnetic state, whose order, uneven filling of the orbitals or slight distortion can give a site a gradient or an asymmetry that the structure's symmetry forbids.", "The remaining notes are on the crystal's structure and ground state.", "r²SCAN puts the magnetic metals Cr, Fe and Co too low in energy beside many of their compounds, so one that has been made can seem unstable, most of all where that element is among its competing phases.", "r²SCAN can give a metal moments that are too large, or that the real one lacks, and can choose the wrong order."], "structure": {"cell": {"a": 5.712, "b": 8.91, "c": 2.968}, "sites": [["Ca", "2a", 0, 0, 0], ["Co", "2c", 0.5, 0, 0.5], ["Ru", "4f", 0.25, 0.25, 0.5], ["B", "4i", 0, 0.3235, 0]], "relaxed_in": "r²SCAN", "starting_structure": "a calculated one, made by putting other elements into a structure from the Materials Project or the Crystallography Open Database and relaxing it with the learned potential PET-OMat"}, "values": {"sites": {"Ru": {"isomer_shift_mm_per_s": -0.2, "quadrupole_coupling_mm_per_s": 0.52, "Vzz_1e21_V_per_m2": 6.76, "asymmetry": 0.36, "Vzz_axis": "at 84° to its shortest bond (to B)", "contact_hyperfine_field_T": null}}}, "ground_state": {"method": "r²SCAN", "program": "dft", "energy_above_hull_meV_per_atom": 60, "magnetic_order": "antiferromagnetic"}, "notes_on_the_results": {"notes": ["At Ru the calculation gives a contact hyperfine field of zero.", "The remaining notes are on the crystal's structure and ground state.", "Against the structure on which the magnetic orders were first compared, the lowest one's relaxation shifts atoms by up to 0.05 Å."]}, "run_times": {"this_property": ["r²SCAN single point with electric field gradients (12 atoms, 1,200 k-points, spin-polarised): 2.3 min on 16 vCPUs (Intel Xeon).", "r²SCAN single point with electric field gradients on a coarser k-mesh as a check (12 atoms, 576 k-points, spin-polarised): 1.8 min on 4 vCPUs (Intel Xeon).", "Together these used 44 vCPU-minutes."]}}